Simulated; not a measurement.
{"formula": "RbAu2F7", "space_group": "C2/c", "property": "electric field gradients and quadrupole couplings", "method": {"name": "r²SCAN", "program": "dft", "known_error": "These runs use's own PAW data, which differ from the ground state's."}, "notes": ["The gradients are for atoms at rest. Vzz is the tensor's principal value of largest size. A coupling is the size of eQVzz/h, for the isotope's tabulated quadrupole moment Q (Stone, IAEA, INDC(NDS)-0833, 2021). A site's number counts its element's sites in the structure's order.", "Spin–orbit coupling is left out, which can move the gradients at and beside Au. In our tests it moved some heavy elements' by next to nothing, and Bi's in Bi₂Se₃ by over half.", "The remaining notes are on the crystal's structure and ground state.", "In our tests on compounds of Rh, Ir, Pd, Pt or Au with oxygen or a halogen, the gap in r²SCAN was typically 30 to 50% narrower than HSE06's, which may itself be too wide.", "With spin–orbit coupling a gap in r²SCAN is usually too narrow, so it needn't be nearer the real one than the gap without."], "structure": {"cell": {"a": 11.186, "b": 10.187, "c": 7.46, "beta": 124.69}, "sites": [["Rb", "4e", 0, 0.1895, 0.25], ["Au", "8f", 0.1876, 0.3962, 0.8476], ["F", "4e", 0, 0.693, 0.25], ["F", "8f", 0.1292, 0.0296, 0.055], ["F", "8f", 0.1389, 0.4522, 0.4475], ["F", "8f", 0.2375, 0.2432, 0.7499]], "relaxed_in": "r²SCAN", "starting_structure": "a guess, made by putting other elements into another crystal's structure, and relaxing or resizing it with learned potentials"}, "values": {"sites": {"Rb": {"Vzz_1e21_V_per_m2": 1.17, "asymmetry": 0.69, "isotope": "87Rb", "quadrupole_coupling_size_MHz": 3.79, "highest_NQR_line_MHz": 2.04}, "Au": {"Vzz_1e21_V_per_m2": -24.3, "asymmetry": 0.7, "Vzz_axis": "at 89° to its shortest bond (to F)", "isotope": "197Au", "quadrupole_coupling_size_MHz": 321, "highest_NQR_line_MHz": 173}, "F1": {"Vzz_1e21_V_per_m2": 18.5, "asymmetry": 0.73}, "F2": {"Vzz_1e21_V_per_m2": 27.0, "asymmetry": 0.03}, "F3": {"Vzz_1e21_V_per_m2": 23.5, "asymmetry": 0.05}, "F4": {"Vzz_1e21_V_per_m2": 23.1, "asymmetry": 0.05}}}, "ground_state": {"method": "r²SCAN", "program": "dft", "energy_above_hull_meV_per_atom": 2, "magnetic_order": "none"}, "notes_on_the_results": {"notes": ["By Löwdin's projections in the DFT code, Au's d orbitals hold 8.83 electrons, and dxy + dx²−y² − (dxz + dyz)/2 − dz² is −0.89, with z along the axis of Vzz. These counts move charge from anions to cations, so they compare only between sites with like neighbours, and to about 0.03 electron. A positive imbalance makes Vzz more positive, but uneven p orbitals, which aren't counted, often outweigh it.", "The gradient at Au is less sure than the known error says. Those of linear gold(I) were 11 to 38% too small, and those of square-planar gold(III) up to 1.9 mm/s off, most of all where the measured one is near zero."]}, "run_times": {"this_property": ["r²SCAN single point with electric field gradients (20 atoms, 120 k-points): 58 s on 4 vCPUs (Intel Xeon).", "r²SCAN single point (20 atoms, 120 k-points): 13 s on 16 vCPUs (Intel Xeon).", "Together these used 7.3 vCPU-minutes."]}}